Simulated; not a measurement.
{"material": "amorphous SiO₂/largely crystalline HfO₂ with an oxide layer of 50% P and 50% W", "family": "dipole layers between amorphous silica and largely crystalline hafnia", "design": {"dopant": "W", "codopant": "P", "share": 50}, "added_cations_1e14_per_cm2": {"P": 3.63, "W": 3.63}, "method": "Learned potentials made this structure. NEP89 quenched the two films, and PET-MAD relaxed them, and then, with every mass set to 25 u, melted the middle of the stack at 5000 K, held it at 3200 K for 4.5 ps, cooled it to 1400 K in 9 ps and then to 100 K, and relaxed it. r²SCAN at 500 eV (PAW, Γ point, dipole correction) then relaxed it for up to 12 steps, towards 0.12 eV/Å. Atoms tagged 0 stayed where the potentials put them, and those tagged 2 moved as one body. The undoped stacks' and crystalline oxides' values were calculated beforehand in the DFT code, with the same PAW files. A threshold shift is the vacuum step of a blank, which is the same stack with a layer of HfO₂, less this stack's. In trials with P alone, no chain of bonds joined the silica to the hafnia in 3 of 16 cells. The shift of such a cell is that of two separate faces with the oxide between them, and not of a bonded gate stack.", "check_against_measurements": "This method missed its check: for six elements, differences between mean shifts were 0.32 V off, where 0.25 was allowed and predicting no change gives 0.44. That supports a large change's direction, and not its size. The other quantities are unchecked. No measured shift was compared for P. No measured shift was compared for W.", "limits": "There is no silicon channel, gate metal or fixed charge, and the layer was put at the interface by hand. The potentials have no explicit long-range electrostatics. PET-MAD's energies favour large dipoles more than r²SCAN's do, so it probably exaggerates differences between layers. The slab's free faces can set its gap. The melt's height is fixed by an assumed volume for each oxide, which the added thickness mostly repeats.", "note": "This is one small glass. Its step scatters from glass to glass by 0.6 to 1.2 V, depending on the layer, so only the mean of many is a prediction. A state's shares are as the DFT code divides it among the atoms, and another division would give other shares.", "zero_of_the_shifts": "The blank only adds HfO₂ to HfO₂, which should shift nothing, yet its vacuum step lies 0.26 ± 0.05 V from that of the stack with no layer, for an unknown cause. So the zero of these shifts is unsure by about that much, and those from the blank were mostly more negative than the measured ones.", "threshold_shift_of_all_cells_V": {"mean": -0.335, "standard_error": 0.097, "cells": 124, "mean_from_the_stack_with_no_layer": -0.058}, "left_out_of_the_mean_because": "the gap was under 0.2 eV", "r2SCAN": {"vacuum_step_hafnia_less_silica_eV": -0.927, "slab_gap_eV": 0.15, "highest_filled_state_shares": {"O": 0.34, "Si": 0.01, "Hf": 0.01, "P": 0.02, "W": 0.62}, "lowest_empty_state_shares": {"O": 0.36, "Si": 0.01, "Hf": 0.01, "P": 0.01, "W": 0.6}, "threshold_shift_V": -0.089, "largest_force_left_eV_per_angstrom": 0.099, "dopants": {"P": {"effective_coordination_number": 3.93, "oxygen_bond_angstrom": 1.534, "share_of_its_oxygens_on_Si": 0.19, "share_of_its_oxygens_on_Hf": 0.38}, "W": {"effective_coordination_number": 4.66, "oxygen_bond_angstrom": 1.861, "share_of_its_oxygens_on_Si": 0.16, "share_of_its_oxygens_on_Hf": 0.37}}, "Si_O_Si_bridges": 44, "oxygens_on_one_Si": 8, "O_O_bonds": 1}, "structure_from_the_learned_potentials": {"cell_angstrom": [10.5, 10.5, 31.0], "elements": "O Si O O O Si Si Si Si O O Si O O O O Si O O O O O O Si O Si O O O O O Si O O O O Si O O Si O O Si O Si Si O O O Si Si Si Si O Si Si O Si O O O Si Si O O O O O O O O O O Hf O O O Hf Hf Hf O O O Hf O O O O Hf Hf Hf Hf O Hf Hf O O O O O Hf Hf O O O Hf Hf Hf O O O O O O O Hf O O O O O O O Hf O O Hf Hf Hf O O Hf O O O O Hf O O O O O O Hf O O O O O O O O O O O P O O O W W O O P W O O O O W P P O O", "tags": "100111011111110000011000110101110111101010111000010100011101000001110001222211122121211111112122112221212221222211121112211212122111221122112212111111111111111111111111111111", "positions_angstrom": [[5.557, 9.063, 9.498], [4.524, 10.298, 6.056], [1.972, 4.996, 6.602], [3.427, 10.293, 10.29], [4.546, 3.49, 10.777], [3.973, 2.903, 12.162], [3.104, 3.962, 7.172], [0.718, 7.156, 14.767], [6.223, 8.623, 10.864], [0.676, 8.296, 10.733], [7.453, 9.045, 16.058], [0.412, 8.981, 12.172], [2.856, 1.788, 11.872], [7.837, 4.606, 11.293], [4.598, 0.019, 7.694], [3.506, 0.895, 5.392], [0.924, 6.164, 7.067], [7.426, 4.479, 6.449], [9.435, 8.549, 8.766], [0.519, 7.928, 13.384], [6.922, 9.807, 11.696], [1.912, 10.171, 6.997], [0.801, 6.593, 8.636], [9.848, 1.529, 6.4], [2.181, 9.908, 17.55], [7.306, 4.928, 12.775], [3.828, 8.836, 5.832], [8.002, 1.524, 12.197], [4.62, 3.964, 6.505], [8.297, 5.813, 13.707], [4.677, 5.976, 10.333], [10.363, 7.473, 9.606], [3.237, 8.404, 8.35], [5.252, 2.01, 12.771], [5.862, 5.622, 12.69], [3.394, 6.392, 12.725], [2.951, 0.183, 11.78], [7.57, 10.186, 7.649], [7.15, 3.549, 13.605], [2.565, 8.672, 6.876], [9.495, 9.746, 12.232], [9.697, 3.078, 6.806], [6.87, 2.048, 13.19], [5.116, 8.026, 11.865], [4.754, 6.466, 11.871], [2.15, 1.126, 6.275], [9.974, 0.565, 7.713], [9.91, 5.659, 6.683], [6.497, 2.114, 7.036], [4.687, 4.559, 9.543], [7.138, 0.727, 6.465], [8.337, 0.084, 11.515], [8.919, 4.444, 7.155], [8.658, 4.427, 8.773], [4.135, 9.626, 8.978], [8.343, 5.431, 9.989], [7.218, 6.581, 9.527], [3.099, 5.378, 13.954], [6.092, 4.233, 8.651], [1.575, 10.089, 12.288], [2.488, 2.455, 7.171], [8.942, 10.105, 8.531], [6.124, 3.7, 7.108], [1.508, 7.546, 6.393], [8.492, 1.073, 5.62], [7.447, 7.558, 10.613], [8.693, 0.302, 9.971], [9.616, 6.298, 10.435], [3.309, 4.565, 8.637], [6.03, 0.002, 5.52], [0.724, 1.404, 5.543], [3.353, 3.911, 13.267], [3.623, 2.77, 23.79], [5.373, 3.887, 24.071], [0.126, 5.297, 23.589], [5.366, 5.258, 25.54], [1.553, 7.64, 18.386], [7.235, 0.509, 21.544], [6.968, 5.585, 21.441], [7.126, 1.304, 25.18], [7.123, 0.047, 23.598], [8.819, 1.568, 21.97], [1.872, 0.008, 25.552], [5.181, 2.697, 20.255], [7.12, 8.021, 23.781], [5.535, 9.445, 21.68], [5.29, 1.462, 21.802], [3.522, 4.126, 19.774], [1.632, 8.206, 20.392], [3.641, 0.155, 21.4], [0.28, 5.317, 21.405], [1.487, 0.969, 18.915], [3.611, 5.298, 23.589], [8.64, 1.641, 18.82], [8.876, 3.886, 24.074], [8.87, 5.26, 25.541], [1.873, 1.111, 20.969], [5.36, 4.132, 21.868], [8.878, 0.008, 25.55], [5.373, 0.008, 25.554], [5.37, 9.138, 24.081], [3.545, 5.269, 21.582], [3.62, 0.046, 23.597], [5.044, 6.639, 21.384], [0.125, 2.771, 23.792], [3.616, 6.549, 25.174], [1.873, 3.888, 24.077], [10.44, 0.482, 21.574], [0.125, 0.048, 23.593], [0.119, 8.022, 23.784], [5.377, 2.451, 25.6], [1.865, 7.701, 25.604], [10.285, 7.146, 20.64], [3.946, 1.278, 19.616], [2.012, 2.8, 18.214], [3.624, 1.301, 25.18], [7.3, 7.431, 20.565], [4.59, 6.71, 18.731], [5.816, 7.247, 16.36], [1.876, 2.45, 25.608], [5.371, 7.698, 25.602], [1.171, 8.24, 15.92], [8.845, 4.784, 21.665], [7.118, 6.551, 25.17], [9.349, 8.736, 17.834], [7.116, 5.297, 23.585], [5.37, 8.162, 20.087], [8.871, 9.139, 24.077], [0.125, 1.3, 25.181], [10.297, 0.745, 17.622], [0.294, 9.707, 19.914], [8.949, 8.461, 19.833], [7.127, 2.772, 23.787], [8.866, 7.701, 25.601], [8.028, 10.316, 19.72], [2.796, 5.065, 17.61], [1.869, 9.139, 24.078], [3.618, 8.022, 23.79], [6.984, 2.049, 19.927], [1.852, 4.105, 21.997], [1.87, 5.259, 25.551], [8.874, 2.451, 25.607], [8.912, 9.424, 21.878], [0.119, 6.553, 25.174], [7.923, 5.206, 16.109], [3.51, 9.03, 20.067], [2.09, 6.585, 21.448], [9.833, 6.587, 15.408], [8.361, 6.422, 18.521], [5.705, 4.815, 17.294], [1.878, 9.374, 22.024], [4.05, 5.518, 15.258], [5.084, 9.604, 15.804], [3.884, 1.518, 15.202], [10.339, 1.808, 19.852], [2.279, 4.181, 18.778], [1.079, 4.772, 19.486], [6.655, 0.974, 14.424], [8.634, 3.623, 18.206], [4.38, 6.073, 17.059], [4.888, 0.381, 14.473], [4.009, 10.21, 13.007], [7.855, 0.943, 17.064], [2.066, 8.43, 17.192], [7.543, 5.0, 17.989], [1.665, 5.865, 14.529], [5.958, 8.982, 18.164], [6.592, 4.687, 19.633], [3.368, 7.759, 16.709], [9.092, 10.125, 16.664], [9.039, 5.287, 15.016], [6.126, 8.716, 16.68], [9.767, 10.089, 15.099], [9.814, 4.064, 14.863]]}, "structure_after_r2SCAN": {"cell_angstrom": [10.5, 10.5, 31.0], "elements": "O Si O O O Si Si Si Si O O Si O O O O Si O O O O O O Si O Si O O O O O Si O O O O Si O O Si O O Si O Si Si O O O Si Si Si Si O Si Si O Si O O O Si Si O O O O O O O O O O Hf O O O Hf Hf Hf O O O Hf O O O O Hf Hf Hf Hf O Hf Hf O O O O O Hf Hf O O O Hf Hf Hf O O O O O O O Hf O O O O O O O Hf O O Hf Hf Hf O O Hf O O O O Hf O O O O O O Hf O O O O O O O O O O O P O O O W W O O P W O O O O W P P O O", "tags": "100111011111110000011000110101110111101010111000010100011101000001110001222211122121211111112122112221212221222211121112211212122111221122112212111111111111111111111111111111", "positions_angstrom": [[5.56, 9.045, 9.461], [4.524, 10.298, 6.056], [1.972, 4.996, 6.602], [3.415, 10.276, 10.264], [4.603, 3.482, 10.762], [4.005, 2.871, 12.134], [3.104, 3.962, 7.172], [0.828, 7.149, 14.668], [6.23, 8.633, 10.837], [0.704, 8.329, 10.686], [7.66, 8.945, 15.86], [0.431, 9.013, 12.134], [2.901, 1.778, 11.78], [7.828, 4.6, 11.252], [4.598, 0.019, 7.694], [3.506, 0.895, 5.392], [0.924, 6.164, 7.067], [7.426, 4.479, 6.449], [9.435, 8.549, 8.766], [0.623, 7.904, 13.273], [6.918, 9.836, 11.634], [1.912, 10.171, 6.997], [0.801, 6.593, 8.636], [9.848, 1.529, 6.4], [2.393, 9.814, 17.42], [7.31, 4.935, 12.743], [3.828, 8.836, 5.832], [8.022, 1.549, 12.153], [4.62, 3.964, 6.505], [8.313, 5.878, 13.584], [4.704, 5.99, 10.273], [10.374, 7.486, 9.609], [3.237, 8.404, 8.35], [5.273, 2.003, 12.805], [5.861, 5.607, 12.626], [3.385, 6.347, 12.615], [2.98, 0.168, 11.788], [7.57, 10.186, 7.649], [7.166, 3.566, 13.577], [2.565, 8.672, 6.876], [9.469, 9.697, 12.182], [9.697, 3.078, 6.806], [6.923, 2.041, 13.218], [5.14, 8.017, 11.83], [4.764, 6.466, 11.82], [2.15, 1.126, 6.275], [9.974, 0.565, 7.713], [9.91, 5.659, 6.683], [6.497, 2.114, 7.036], [4.694, 4.555, 9.542], [7.138, 0.727, 6.465], [8.34, 0.1, 11.499], [8.919, 4.444, 7.155], [8.658, 4.427, 8.773], [4.135, 9.626, 8.978], [8.356, 5.437, 9.988], [7.252, 6.598, 9.49], [3.154, 5.342, 13.873], [6.092, 4.233, 8.651], [1.534, 10.166, 12.213], [2.488, 2.455, 7.171], [8.942, 10.105, 8.531], [6.124, 3.7, 7.108], [1.508, 7.546, 6.393], [8.492, 1.073, 5.62], [7.471, 7.588, 10.564], [8.709, 0.323, 9.951], [9.625, 6.309, 10.43], [3.309, 4.565, 8.637], [6.03, 0.002, 5.52], [0.724, 1.404, 5.543], [3.336, 3.873, 13.191], [3.831, 2.675, 23.592], [5.581, 3.792, 23.873], [0.334, 5.202, 23.391], [5.574, 5.162, 25.342], [1.772, 7.532, 18.218], [7.437, 0.364, 21.324], [7.178, 5.468, 21.241], [7.334, 1.209, 24.983], [7.332, -0.048, 23.401], [9.004, 1.422, 21.805], [2.08, -0.088, 25.355], [5.425, 2.594, 20.075], [7.328, 7.926, 23.584], [5.737, 9.336, 21.502], [5.508, 1.366, 21.638], [3.719, 3.986, 19.586], [1.836, 8.08, 20.211], [3.872, 0.053, 21.177], [0.489, 5.169, 21.166], [1.652, 0.845, 18.704], [3.819, 5.202, 23.392], [8.83, 1.544, 18.59], [9.085, 3.79, 23.876], [9.078, 5.165, 25.343], [2.068, 0.951, 20.735], [5.544, 4.011, 21.712], [9.086, -0.087, 25.353], [5.582, -0.087, 25.356], [5.579, 9.043, 23.883], [3.758, 5.148, 21.364], [3.828, -0.049, 23.399], [5.249, 6.514, 21.202], [0.334, 2.675, 23.594], [3.825, 6.454, 24.977], [2.082, 3.793, 23.88], [10.612, 0.326, 21.354], [0.333, -0.047, 23.395], [0.327, 7.927, 23.587], [5.585, 2.355, 25.402], [2.074, 7.606, 25.406], [10.483, 6.994, 20.404], [4.199, 1.158, 19.456], [2.201, 2.654, 18.033], [3.832, 1.206, 24.983], [7.503, 7.327, 20.436], [4.807, 6.617, 18.568], [6.026, 7.184, 16.182], [2.084, 2.355, 25.41], [5.579, 7.603, 25.405], [1.322, 8.218, 15.798], [9.062, 4.646, 21.521], [7.326, 6.456, 24.972], [9.596, 8.608, 17.589], [7.324, 5.201, 23.387], [5.578, 8.02, 19.872], [9.079, 9.043, 23.879], [0.333, 1.204, 24.983], [10.47, 0.622, 17.429], [0.477, 9.538, 19.716], [9.138, 8.278, 19.559], [7.335, 2.676, 23.589], [9.075, 7.605, 25.404], [8.287, 10.161, 19.539], [2.95, 4.939, 17.421], [2.077, 9.043, 23.88], [3.827, 7.926, 23.593], [7.184, 1.848, 19.733], [2.066, 3.983, 21.817], [2.078, 5.163, 25.353], [9.082, 2.356, 25.41], [9.126, 9.289, 21.712], [0.327, 6.457, 24.976], [8.133, 5.076, 15.918], [3.723, 8.904, 19.9], [2.282, 6.451, 21.259], [9.921, 6.6, 15.251], [8.364, 6.383, 18.308], [5.91, 4.631, 17.13], [2.07, 9.256, 21.839], [4.214, 5.444, 15.076], [5.299, 9.597, 15.744], [3.9, 1.487, 15.336], [10.509, 1.656, 19.678], [2.49, 4.052, 18.558], [1.278, 4.606, 19.307], [6.772, 0.954, 14.4], [8.767, 3.472, 17.977], [4.594, 6.015, 16.853], [4.906, 0.47, 14.446], [4.007, 10.17, 12.957], [8.042, 0.822, 16.87], [2.279, 8.343, 17.035], [7.642, 4.868, 17.788], [1.76, 5.851, 14.486], [6.231, 8.873, 18.008], [6.804, 4.491, 19.542], [3.568, 7.728, 16.511], [9.258, 10.0, 16.444], [9.168, 5.293, 14.807], [6.304, 8.668, 16.49], [9.969, 10.045, 14.89], [9.989, 4.144, 14.441]]}, "run_times": ["melt and quench of 2 cells with the learned potential PET-MAD, 64 runs (174 atoms): 2,220 to 6,675 s each on 4 vCPUs (AMD EPYC, Intel Xeon).", "r²SCAN relaxation, 128 runs (174 atoms): 137 to 687 s each on 16 vCPUs (AMD EPYC, Intel Xeon).", "HSE06 single point, 4 runs (174 atoms): 412 to 804 s each on 16 vCPUs (AMD EPYC, Intel Xeon)."]}